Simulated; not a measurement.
{"formula": "Ba(OH)Br", "space_group": "Pnma", "property": "surface energy and band edges", "of": {"face": "(0 0 1)", "termination": "Br, with BaH at 0.87 Å beneath it as cut"}, "method": {"name": "r²SCAN on a slab, with HSE06 for the band edges that are marked so", "program": "dft", "known_error": "In our tests on ten faces, ionisation energies were on average 0.4 eV off in HSE06 and 0.8 in r²SCAN, and up to 1.1 and 1.7 too low (MgO), and seven faces' affinities 0.3 and 0.4 eV off on average, and up to 0.9 and 1.2; the surface energy is untested."}, "notes": ["The band edges are the crystal's own, and leave out the face's states in the gap.", "The cut breaks 12.0 Ba–Br (3.50 Å) bonds per nm², for the two new faces together.", "The slab is bare and stoichiometric. A learned potential (PET-OMat) chose its cut and starting positions, from which r²SCAN relaxed it, with its middle held. A reconstruction may have been missed.", "The remaining notes are on the crystal's structure and ground state.", "The gap in r²SCAN is typically 20 to 30% too narrow, by our tests."], "caution": "Some of these results are doubtful; see the notes after them.", "values": {"surface_energy_J_per_m2": 0.26, "ionisation_energy_eV": 6.4, "electron_affinity_eV": 1.34, "ionisation_energy_hse06_eV": 7.02, "electron_affinity_hse06_eV": 1.27, "gap_at_face_eV": 4.92, "empty_surface_states_below_conduction_bottom_eV": 0.13, "tensile_surface_stress_averaged_over_directions_N_per_m": 0.1, "outer_atoms_move_out_from_slab_middle_A": {"Br": -0.07}}, "structure": {"cell": {"a": 7.606, "b": 4.391, "c": 10.523}, "sites": [["Ba", "4c", 0.1966, 0.25, 0.0919], ["O", "4c", 0.3612, 0.25, 0.4624], ["H", "4c", 0.2645, 0.25, 0.4032], ["Br", "4c", 0.4654, 0.25, 0.8227]], "relaxed_in": "r²SCAN", "starting_structure": "a calculated one from the Materials Project", "slab": {"atoms": 32, "thickness_A": 21.0, "surface_cell": {"a": 4.39, "b": 7.61, "gamma": 90.0}}}, "ground_state": {"method": "r²SCAN", "program": "dft", "energy_above_hull_meV_per_atom": 0, "magnetic_order": "none"}, "notes_on_the_results": {"notes": ["The lowest of the face's empty states lies only 1.48 eV under the vacuum level, and so may reach well outside the face."]}, "run_times": {"this_property": ["The learned potential PET-OMat, first guess at the structure, which DFT may not use (16 atoms): 8 s on 4 vCPUs (Intel Xeon).", "The learned potential PET-OMat, screening and relaxations of candidate slabs, 3 runs (at most 128 atoms): from 54 s (1 face) to 13 min (13 faces) on 16 vCPUs (AMD EPYC), summing to 16 min.", "r²SCAN relaxation in a fixed cell, 7 runs (cell with vacuum): from 16 s (32 atoms, 8 k-points, 6 steps) to 74 s (32 atoms, 8 k-points, 8 steps) on 16 vCPUs, summing to 3.5 min.", "r²SCAN relaxation in a fixed cell (16 atoms, 12 k-points, cell with vacuum, 5 steps): 18 s on 4 vCPUs (AMD EPYC).", "r²SCAN single point, 4 runs (10 k-points, cell with vacuum): from 15 s (48 atoms) to 24 s (32 atoms) on 16 vCPUs, summing to 76 s.", "r²SCAN single point, 11 runs: from 6 s (16 atoms, 40 k-points) to 26 s (32 atoms, 10 k-points, cell with vacuum) on 4 vCPUs (AMD EPYC), summing to 2.3 min.", "r²SCAN single point with band energies, 4 runs (cell with vacuum): from 30 s to 59 s (both of those: 48 atoms, 10 k-points, bands at 21 k-points) on 16 vCPUs, summing to 2.9 min.", "r²SCAN single point with band energies, 2 runs (16 atoms, bands at 1 k-point): 5 s (20 k-points) and 6 s (30 k-points) on 4 vCPUs (AMD EPYC).", "HSE06 single point, 5 runs: from 12 s (16 atoms, 20 k-points) to 79 s (32 atoms, 6 k-points, cell with vacuum) on 16 vCPUs, summing to 2.6 min.", "Together these used 7.2 vCPU-hours.", "These runs were for 4 cuts of its faces together."]}}